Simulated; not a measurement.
{"subject": "Diffusion of one Pd adatom on fcc Co(111)", "series": ["Adatoms on fcc Co(111), in which the adatom changes", "Pd adatoms on metals' close-packed faces, in which the substrate's metal changes"], "substrate": "The cell has Co₆₄ and one adatom, in 10.06 × 10.06 Å at 60°, and is 21.9 Å high. It was cut from the fcc crystal (a = 3.557 Å in RPBE), with close-packed rows along x, and its lowest 32 atoms are held. In RPBE the slab's moments of over 0.3 μB are all parallel. The clean slab was relaxed in each semilocal method, also from one random shake, which found nothing lower by over 0.02 eV. No other reconstruction was tried, whatever the real face does.", "method": {"RPBE": "Plane-wave PAW in the DFT code, with a cutoff of 420 eV (the middle of a smooth one), 3 × 3 k-points centred on Γ, Gaussian smearing of 0.15 eV extrapolated to zero, and a dipole correction. Spin is collinear, with a free moment. Each site and saddle is converged to 0.03 eV/Å on DFT's own forces, and each saddle's DFT curvature along its path is negative or nearly zero, unless a doubt says otherwise. Forces had an SCF tolerance of 1e-6 eV an atom, which is looser than the default. Each energy had the default, and the program's search for lower electronic states. In a magnetic slab that search keeps the order of the slab's moments.", "r²SCAN+rVV10": "Converged in the same way at its own lattice constant (-1.5%), with a cutoff of 510 eV. Its points began at RPBE's, and it had no search of its own for other sites or paths.", "search": "The learned potential PET-OMat-S v1.0.0 and then PET-MAD-S v1.6.0, corrected to this case's 11 RPBE points, proposed the structures. From 6 unlike places it found 2 sites and traced 2 paths between sites, and 4 exchanges with one surface atom, of which DFT followed the lowest if it came within about 0.6 eV of the hops. Every energy here is DFT's, but which sites a saddle joins, and the stability of each point in other directions, rest on that corrected potential. An exchange that DFT didn't follow can still end far below the adatom's lowest site.", "left_out": "The energies have no zero-point or thermal part, and no spin–orbit coupling. The cell is neutral, and the surface has no defects but those named."}, "known_errors": ["Against 87 measured barriers on flat faces, mostly of metals, r²SCAN+rVV10's median error is 26% (0.08 eV), more often too high than too low, which misses our mark of 20%. Between cases that share an adatom or a substrate and differ by over 0.1 eV, it has the right order in 169 of 186 pairs, with a mean error of 47% of the mean difference. The measurements have errors too, and those of different laboratories sometimes differ severalfold. On the 67 that all three have, the median errors are 25% in r²SCAN+rVV10, 26% in PBEsol and 19% in RPBE.", "Against 26 measured adsorption energies of metal atoms, nearly all on metals, r²SCAN+rVV10's median error is 26% (0.53 eV; always guessing the measured median gives 15%), and it binds too strongly in 21. That misses our mark of 10%.", "A harder search from other starts, begun on another potential, was made for 24 random cases of this sort. It changed none of 31 barriers by over 0.03 eV, and 2 more had a value in only one of the searches. Rearranged structures are only met by chance, and it met one over 0.1 eV below the usual search's lowest in 1 of those cases. In one its lowest site was 1.6 eV (20%) higher.", "In 15 random cases on flat metals, two more layers with a finer k-mesh and more vacuum changed barriers by a mean of 0.01 eV (2% of their mean size) and at most 0.03 eV, and adsorption energies by a mean of 0.04 eV (1% or less of their mean size) and at most 0.14 eV. In 1 case the larger cell gave no barrier. In one more the two cells' lowest sites were unlike structures, 2.8 eV apart.", "In 11 random cases on flat metals, a wider cell changed barriers by a mean of 0.01 eV (3% of their mean size) and at most 0.07 eV, and adsorption energies by a mean of 0.04 eV (1% of their mean size) and at most 0.11 eV. In one more the two cells' lowest sites were unlike structures, 1.1 eV apart."], "meanings": "An adsorption energy is from the clean slab and the free atom, and is negative where the atom binds. A barrier for hopping is the highest saddle on the lowest route that was found from the adatom's lowest site to a copy of it, less that site's energy. A structure counts as rearranged, and not as a site, if an atom of the slab has left its place, or if the adatom lies over 2 Å below where it would touch the slab from above (by covalent radii).", "energies_eV": {"barrier for hopping, in the easiest direction": {"RPBE": 0.088, "r²SCAN+rVV10": 0.08}, "adsorption energy": {"RPBE": -2.881, "r²SCAN+rVV10": -3.952}}, "rates_per_second": {"about": "At 25, 100, 250 and 400 °C, for crossing one copy of that saddle from the site that its barrier counts from, by transition-state theory with no tunnelling or recrossing. Every method takes RPBE's prefactors, which treat the adatom alone, on a held slab, as a quantum harmonic oscillator. The prefactors haven't been checked against measurements, and an error of 0.1 eV in a barrier changes a rate 49-fold at 25 °C and 5.6-fold at 400 °C.", "hopping, in the easiest direction": {"prefactor": "1.6e12, 1.6e12, 1.6e12, 1.6e12 (from vibrations of 2.0, 2.0 and 4.7 THz at the site, and 2.4 and 4.7 THz across the saddle)", "RPBE": "5.3e10, 1.0e11, 2.3e11, 3.5e11", "r²SCAN+rVV10": "7.2e10, 1.3e11, 2.7e11, 4.1e11"}}, "routes_in_RPBE": {"barrier for hopping, in the easiest direction": "Routes of this height span the whole plane. On the corrected potential one of them has 2 moves, of 1.5 and 1.5 Å, and advances by (-2.5, 0.0) Å."}, "sites_and_saddles_in_RPBE": {"lowest site": {"place": "an hcp hollow (above an atom of the second layer)", "nearest_neighbours_A": "2 Co at 2.48, 1 Co at 2.49", "height_over_the_clean_slab's_outermost_atom_A": 2.0, "most_displaced_atom_of_the_slab": "Co, by 0.06 Å", "adatom's_Bader_charge_e": -0.23, "adatom's_Hirshfeld_moment_muB_along_the_top_layer's": 0.34, "change_in_the_work_function_eV": -0.35, "atoms_around_the_adatom_A": "Pd 0.00 0.00 0.00; Co 1.30 0.75 -1.98; Co -1.31 0.75 -1.98; Co 0.00 -1.51 -1.98; Co 0.00 2.90 -1.97; Co 2.51 -1.45 -1.97; Co -2.52 -1.45 -1.97; Co 0.00 0.00 -3.96"}, "saddle of the hop": {"energy_over_the_lowest_site_eV": 0.088, "place": "a bridge", "nearest_neighbours_A": "2 Co at 2.44, 1 Co at 2.77", "height_over_the_clean_slab's_outermost_atom_A": 2.01, "most_displaced_atom_of_the_slab": "Co, by 0.09 Å", "adatom's_Bader_charge_e": -0.23, "adatom's_Hirshfeld_moment_muB_along_the_top_layer's": 0.31, "change_in_the_work_function_eV": -0.35, "adatom's_rough_share_of_the_motion_along_the_path": 0.96, "atoms_around_the_adatom_A": "Pd 0.00 0.00 0.00; Co -0.80 -1.08 -2.04; Co 0.53 1.23 -2.04; Co 1.71 -0.99 -1.93; Co -1.99 1.15 -1.94; Co 3.02 1.17 -2.01; Co 0.50 -3.20 -2.01; Co -0.77 3.36 -2.01; Co -3.29 -1.02 -2.01; Co -0.76 0.44 -3.98"}, "other site 1": {"energy_over_the_lowest_site_eV": 0.067, "place": "an fcc hollow (above no atom of the second layer)", "nearest_neighbours_A": "3 Co at 2.50", "height_over_the_clean_slab's_outermost_atom_A": 2.04, "most_displaced_atom_of_the_slab": "Co, by 0.04 Å", "adatom's_Bader_charge_e": -0.22, "adatom's_Hirshfeld_moment_muB_along_the_top_layer's": 0.3, "change_in_the_work_function_eV": -0.36, "atoms_around_the_adatom_A": "Pd 0.00 0.00 0.00; Co 1.28 -0.74 -2.01; Co 0.00 1.48 -2.01; Co -1.29 -0.74 -2.01; Co 2.51 1.45 -2.02; Co 0.00 -2.90 -2.02; Co -2.52 1.45 -2.02"}}, "clean_surface": {"work_function_eV": {"RPBE": 4.82, "r²SCAN+rVV10": 5.2}, "top_layer's_d_band_centre_from_the_Fermi_level_eV": {"RPBE": {"Co": -1.34}}, "largest_Hirshfeld_moment_of_an_atom_muB": {"RPBE": 1.76, "r²SCAN+rVV10": 1.86}}, "free_atom": {"moment_muB": {"RPBE": 0.0, "r²SCAN+rVV10": 0.0}}, "run_times": ["r²SCAN+rVV10 relaxation of a bulk metal in the DFT code (1 atoms): 13 s on 8 vCPUs (AMD EPYC).", "r²SCAN+rVV10 relaxation of a clean slab (64 atoms): 470 s on 16 vCPUs (AMD EPYC).", "RPBE relaxation of a bulk metal in the DFT code (1 atoms): 6 s on 8 vCPUs (AMD EPYC).", "RPBE relaxation of a clean slab, 2 runs (64 atoms): 52 to 285 s each on 16 vCPUs (Intel Xeon).", "search for sites and paths on the learned potential PET-OMat-S v1.0.0 (65 atoms): 157 s on 8 vCPUs (Intel Xeon).", "RPBE single points that steer the search in the DFT code, 3 runs (65 atoms): 10 to 15 s each on one H100.", "search for sites and paths on the learned potential PET-MAD-S v1.6.0, corrected to the DFT points so far, 3 runs (65 atoms): 70 to 209 s each on 8 vCPUs (Intel Xeon).", "RPBE points that settle a minimum, and its search for lower states, in the DFT code, 2 runs (65 atoms): 28 to 31 s each on one H100.", "RPBE points that settle a saddle, and its search for lower states, in the DFT code (65 atoms): 35 s on one H100.", "RPBE single point of a clean slab, with the search for lower states, in the DFT code (64 atoms): 154 s on 16 vCPUs (AMD EPYC).", "RPBE states of a free atom in the DFT code (1 atoms): 18 s on 8 vCPUs (AMD EPYC).", "RPBE single points for the adatom's vibrations in the DFT code, 2 runs (65 atoms): 24 s each on one H100.", "r²SCAN+rVV10 single point of a clean slab, with the search for lower states, in the DFT code (64 atoms): 532 s on 16 vCPUs (Intel Xeon).", "r²SCAN+rVV10 states of a free atom in the DFT code (1 atoms): 108 s on 8 vCPUs (AMD EPYC).", "r²SCAN+rVV10 points that settle a minimum, and its search for lower states, in the DFT code, 2 runs (65 atoms): 39 to 42 s each on one H100.", "r²SCAN+rVV10 points that settle a saddle, and its search for lower states, in the DFT code (65 atoms): 75 s on one H100."]}